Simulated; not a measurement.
{"formula": "Ce4CNCl2", "space_group": "P2/m", "property": "relaxed structure and formation energy", "method": {"name": "r²SCAN", "program": "dft", "known_error": "On compounds other than oxides and halides in our tests, it missed measured formation enthalpies by 0.06 eV per atom and volumes by 1.6% on average. Its competing phases and elements may have used any of our builds. Put on one zero, their energies agreed within 0.13 meV per atom in nine of ten, but about one magnetic run in fifty ended in another state."}, "notes": ["A learned potential took the relaxation's first steps, and DFT finished it. No distortion of lower symmetry was looked for, except any that an order of spins or orbitals brings, so the crystal may be unstable against one.", "The hull is built from a list of measured and predicted phases of these elements, in the same method. Most of those were relaxed by a learned potential and then loosely by DFT, which in a few left the potential's cell as it was.", "The states at the Fermi level are averaged over about 0.1 eV.", "A label such as Ce1 counts that element's sites, in the structure's order.", "The formation energy is relative to fcc Ce, graphite, N₂ molecules and Cl₂ molecules.", "Our list of phases has no other structure of this formula, so none was compared.", "r²SCAN leaves the 4f electron of trivalent Ce at the Fermi level, which can make an insulator a metal. A partly filled 4f shell has several states in r²SCAN, and a calculation can end in one that is up to 0.1 eV per atom above the lowest.", "r²SCAN can give a metal moments that are too large, or that the real one lacks, and can choose the wrong order.", "The moment on Ce is the spin alone, without the orbital moment, which opposes the spin and is usually larger."], "structure": {"cell": {"a": 6.391, "b": 3.708, "c": 7.483, "beta": 106.63}, "sites": [["Ce", "2m", 0.2729, 0, 0.8114], ["Ce", "2n", 0.2345, 0.5, 0.1929], ["C", "1a", 0, 0, 0], ["N", "1e", 0.5, 0.5, 0], ["Cl", "1f", 0, 0.5, 0.5], ["Cl", "1g", 0.5, 0, 0.5]], "relaxed_in": "r²SCAN", "before_relaxation": {"source": "a calculated one from the Alexandria database", "space_group": "P2/m", "cell": {"a": 6.285, "b": 3.633, "c": 7.384, "beta": 106.54}, "sites": [["Ce", "2m", 0.2719, 0, 0.8058], ["Ce", "2n", 0.2354, 0.5, 0.1951], ["C", "1a", 0, 0, 0], ["N", "1e", 0.5, 0.5, 0], ["Cl", "1f", 0, 0.5, 0.5], ["Cl", "1g", 0.5, 0, 0.5]]}}, "values": {"formation_energy_eV_per_atom": -1.536, "energy_above_hull_meV_per_atom": 0, "cohesive_energy_eV_per_atom": 5.4, "band_gap_eV": 0.0, "states_at_fermi_level_per_eV_per_atom": 0.49, "unenhanced_sommerfeld_coefficient_mJ_per_K2_per_mol_of_atoms": 1.16, "density_g_per_cm3": 6.42, "volume_Å3_per_atom": 21.24, "magnetic_order": "antiferromagnetic", "kind_of_order_is_decided_in_this_method": true, "net_moment_μB_per_formula_unit": 0.0, "dimensions_of_bonding": 3, "is_polar": false, "nearest_neighbours_Å": {"Ce–N": 2.52, "Ce–C": 2.54, "Ce–Cl": 3.06}, "neighbours": {"Ce1": "2 N at 2.52 Å, 1 C at 2.54 Å, 3 Cl (1 at 3.08 and 2 at 3.10 Å) and 9 Ce at 3.42 to 3.73 Å [CeN₂CCl₃ octahedron, angles 74 to 96°]", "Ce2": "1 N at 2.52 Å, 2 C at 2.56 Å, 3 Cl (2 at 3.06 and 1 at 3.08 Å) and 9 Ce at 3.47 to 3.73 Å [CeNC₂Cl₃ octahedron, angles 74 to 96°]", "C": "6 Ce (2 at 2.54 and 4 at 2.56 Å)", "N": "6 Ce at 2.52 Å", "Cl1": "6 Ce (2 at 3.08 and 4 at 3.10 Å)", "Cl2": "6 Ce (4 at 3.06 and 2 at 3.08 Å)"}, "lowest_mixture_of_other_formulas": [{"formula": "Ce6C2NCl3", "space_group": "C2/m", "share_of_atoms": 0.5, "formation_energy_eV_per_atom": -1.441, "structure_is_from": "Alexandria"}, {"formula": "Ce6CN2Cl3", "space_group": "C2/m", "share_of_atoms": 0.5, "formation_energy_eV_per_atom": -1.629, "structure_is_from": "Alexandria"}], "energy_above_that_mixture_meV_per_atom": -1}, "notes_on_the_results": {"notes": ["Through its 1 C, 2 N and 3 Cl, Ce1 shares edges with 12 Ce, and corners with 6 Ce (Ce–N/C/Cl–Ce 180°). Through its 2 C, 1 N and 3 Cl, Ce2 shares edges with 12 Ce, and corners with 6 Ce (Ce–N/C/Cl–Ce 180°).", "The relaxed crystal is itself among the listed phases, one from Alexandria."]}, "run_times": {"relaxation_and_ground_state": ["The learned potential PET-MAD, first guess at the structure, which DFT may not use (8 atoms): 9 s on 4 vCPUs (AMD EPYC).", "r²SCAN single point, 13 runs (8 atoms): from 19 s (200 k-points, light settings) to 58 s (200 k-points, spin-polarised, light settings) on 4 vCPUs (Intel Xeon), summing to 7.5 min.", "r²SCAN single point, 38 runs (spin-polarised): from 10 s (8 atoms, 240 k-points, light settings) to 88 s (16 atoms, 288 k-points) on 16 vCPUs, summing to 18 min.", "r²SCAN relaxation, 6 runs (spin-polarised): from 32 s (8 atoms, 240 k-points, 6 steps) to 96 s (16 atoms, 5×5×5 k-mesh, 5 steps) on 16 vCPUs (Intel Xeon), summing to 6.3 min.", "r²SCAN single point with band energies (16 atoms, 288 k-points, bands at 213 k-points, spin-polarised): 81 s on 16 vCPUs (AMD EPYC).", "Together these used 7.4 vCPU-hours."]}}